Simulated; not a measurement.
{"formula": "BaSrNi", "space_group": "P2_1/m", "property": "Bader charges", "method": {"name": "r²SCAN+rVV10, with Bader's analysis of the density", "program": "our DFT code", "known_error": "In our tests on over 100 crystals, our DFT code's and VASP's mean charges of an element differed by 0.01 e in the median, and by about 0.3 e at most, in perchlorates, where our DFT code's match a calculation with all the electrons."}, "notes": ["A Bader charge is not an oxidation state: in a salt it's usually smaller, and in an alloy it also counts how the atoms share the space.", "Our own script averages the atoms' charges, and gives any maximum of the density on a bond between two like atoms of a non-metal or metalloid to those atoms.", "Electrons between the atoms, as in an electride, count as an atom's unless the density has a maximum there."], "caution": "The crystal's structure or ground state is in some doubt; see the notes after the results.", "structure": {"cell": {"a": 7.562, "b": 4.212, "c": 7.925, "beta": 99.12}, "sites": [["Ba", "2e", 0.1749, 0.25, 0.2856], ["Sr", "2e", 0.3548, 0.25, 0.7826], ["Ni", "2e", 0.5474, 0.25, 0.483]], "relaxed_in": "r²SCAN+rVV10", "starting_structure": "a calculated one from the Alexandria database"}, "values": {"mean_charges_e": {"Ba": 0.7, "Sr": 0.51, "Ni": -1.22}, "mean_basin_volumes_Å3": {"Ba": 47.5, "Sr": 46.2, "Ni": 30.9}}, "ground_state": {"method": "r²SCAN+rVV10", "program": "our DFT code", "energy_above_hull_meV_per_atom": 73, "magnetic_order": "antiferromagnetic"}, "notes_on_the_results": {"notes": ["The remaining notes are on the crystal's structure and ground state.", "Another structure of this formula, one from Alexandria in space group C2/m, lies 28 meV per atom below the crystal.", "DFT often gives a metal weak moments that the real one lacks, so this one's may not be real."]}, "run_times": {"this_property": ["Our DFT code, r²SCAN+rVV10 single point with Bader charges (12 atoms, 192 k-points, spin-polarised): 26 min on 16 vCPUs (Intel Xeon)."]}}